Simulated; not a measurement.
{"formula": "Sc4O", "space_group": "Cmce", "property": "pair of antisites", "of": {"defect": "O and Sc on each other's sites", "ends_as": "another defect, in which an exchanged atom lies far from the site that it was given", "charge": 0}, "method": {"name": "r²SCAN supercell, relaxed in a fixed cell", "program": "dft", "known_error": "It wasn't checked against measurement; in our tests larger cells changed it by up to 0.52 eV, and may change it by more where the two atoms aren't neighbours or leave their sites."}, "notes": ["Two nearby atoms of unlike elements, from among O and Sc, were exchanged in a ferromagnetic supercell of 60 atoms that repeats every 10.6 Å, and all atoms were relaxed in the fixed cell.", "An element's sites are numbered in the order in which the structure lists them.", "The remaining notes are on the crystal's structure and ground state.", "r²SCAN can give a metal moments that are too large, or that the real one lacks, and can choose the wrong order."], "caution": "The crystal's structure or ground state is in some doubt; see the notes after the results.", "structure": {"cell": {"a": 6.4, "b": 11.4, "c": 5.305}, "sites": [["Sc", "8e", 0.25, 0.0706, 0.25], ["Sc", "8f", 0, 0.1681, 0.7818], ["O", "4a", 0, 0, 0]], "relaxed_in": "r²SCAN", "starting_structure": "a calculated one from the Alexandria database"}, "values": {"energy_to_exchange_two_nearby_atoms_eV": 4.8}, "ground_state": {"method": "r²SCAN", "program": "dft", "energy_above_hull_meV_per_atom": 20, "magnetic_order": "ferromagnetic", "kind_of_order_is_decided_in_this_method": false}, "notes_on_the_results": {"notes": ["The cheapest pair that stays exchanged is O–Sc1 (4.36 Å), whose exchange takes 4.80 eV.", "The exchanged O ends 2.6 Å from the site that it was given, so the energy is that of what the swap turns into, and not of a plain pair of antisites. The distances that shorten by 0.4 Å or more, to under 3.6 Å, are 2 Sc–Sc from 3.39 to 2.96 Å, 3 O–Sc from 3.40 to 2.19 Å, 1 O–Sc from 3.16 to 2.17 Å, 1 O–Sc from 4.87 to 2.18 Å and 1 O–O from 5.32 to 3.15 Å. One O atom moves by 2.6 Å.", "It changes the crystal's net moment by −5.50 μB.", "A learned potential (PET-OMat) gave DFT its first guesses. It also pushed the atoms around this pair to look for other minima, and the lowest that it reached in that way led DFT to the form that counts. Also relaxed: O–Sc1 (4.36 Å) from its first guess, 0.13 eV higher; O–Sc2 (4.57 Å) from its first guess, 0.96 eV higher; O–Sc2 (4.57 Å) from a pushed guess, 1.08 eV higher. Part of that comparison is only on the relaxation's coarser k-points. O–Sc1 (2.23 Å) and O–Sc2 (2.24 Å) don't count, since on relaxing one of the two atoms goes back to its own site. But the exchange of O–Sc1 (2.23 Å) then leaves another defect, with an atom of O 3.3 Å from the nearest O site. That takes only about 0.2 eV, on the relaxation's k-points and with no further check, so the crystal may disorder more easily than its swap suggests. Further pairs were relaxed only with that potential, which can't rule out O–Sc2 (4.02 Å) and O–Sc2 (4.07 Å).", "The remaining notes are on the crystal's structure and ground state.", "The magnetic order is undecided, since the lowest states are too close to rank with confidence."]}, "run_times": {"this_property": ["The learned potential PET-OMat, relaxations of a supercell with an antisite pair, 2 runs (60 atoms): 39 s (2 defect positions) and 68 s (4 defect positions) on 16 vCPUs.", "r²SCAN relaxation in a fixed cell, 7 runs (60 atoms, 16 k-points, spin-polarised): from 91 s (6 steps) to 18 min (23 steps) on 16 vCPUs, summing to 50 min.", "r²SCAN single point, 16 runs (spin-polarised): from 98 s (60 atoms, 16 k-points) to 23 min (60 atoms, 120 k-points) on 16 vCPUs (Intel Xeon), summing to 1.8 h.", "r²SCAN single point (10 atoms, 96 k-points, spin-polarised): 37 s on 4 vCPUs (Intel Xeon).", "Together these used 42 vCPU-hours.", "Its runs, timed or not, include those on the perfect crystal."]}}